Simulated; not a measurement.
{"formula": "Ag6NiBr12", "space_group": "R-3", "property": "band gap", "method": {"name": "HSE06, without phonons or spin–orbit coupling", "program": "dft", "known_error": "In our tests HSE06 left no gap in two magnets that are measured to have one of about 1 eV or more."}, "notes": ["The calculation keeps the crystal's symmetry, so it could miss a gap that needs orbitals or charges to order, or atoms to pair.", "The remaining notes are on the crystal's structure and ground state.", "r²SCAN+U+rVV10 can choose the wrong magnetic order, or give one to a crystal that really has none."], "caution": "The crystal's structure or ground state is in some doubt; see the notes after the results.", "values": {"band_gap_eV": 0.0, "sizes_of_the_largest_moments_within_atomic_spheres_μB": {"Ni": 1.61}}, "structure": {"cell": {"a": 11.597, "c": 12.781}, "sites": [["Ag", "18f", 0.0342, 0.2696, 0.6709], ["Ni", "3a", 0, 0, 0], ["Br", "18f", 0.0127, 0.1896, 0.375], ["Br", "18f", -0.0006, 0.1794, 0.8852]], "relaxed_in": "r²SCAN+U+rVV10 (U = 2.4 eV on Ni)", "starting_structure": "a calculated one from the Alexandria database"}, "ground_state": {"method": "r²SCAN+U+rVV10", "program": "dft", "energy_above_hull_meV_per_atom": 53, "band_gap_eV": 0.0, "magnetic_order": "antiferromagnetic", "kind_of_order_is_decided_in_this_method": false}, "notes_on_the_results": {"notes": ["The remaining notes are on the crystal's structure and ground state.", "The crystal's relaxation moved far from the starting structure.", "The crystal's strongest bonds, judged by their lengths, formed layers before its relaxation, and now form a three-dimensional network.", "The magnetic order is undecided, since the lowest states are too close to rank with confidence.", "The crystal comes out as a metal with its U, which suits insulators: a U favours moments, and an order of charges or orbitals that would open a gap can be missed."]}, "run_times": {"this_property": ["HSE06 single point with band energies, 2 runs (38 atoms, 2×2×2 k-mesh, bands at 1 k-point, spin-polarised): 16 to 17 min each on 32 vCPUs (AMD EPYC).", "PBEsol+U single point, 2 runs (38 atoms, 4 k-points, spin-polarised): 24 to 35 s each on 4 vCPUs (AMD EPYC).", "PBEsol+U search for the lowest filling of the orbitals (38 atoms, 4 k-points, spin-polarised, light settings): 53 s on 4 vCPUs (AMD EPYC).", "Together these used 17 vCPU-hours."]}}